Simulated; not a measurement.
{"formula": "Sr2RuO4", "space_group": "I4/mmm", "property": "formation and cohesive energy", "units": {"formation energy": "eV per atom", "cohesive energy": "eV per atom"}, "notes": ["The measured volume is a single paper's, mostly at room temperature, and other papers' can differ from it by 1 or 2%.", "These energies are for 0 K, without zero-point motion, and without spin–orbit coupling unless their method names it.", "The starting structure is a measured one from the Crystallography Open Database, with 7 atoms in the primitive cell.", "Each ground state has the lowest of a few collinear magnetic orders, which needn't be the real crystal's.", "A method without structure_from relaxed the crystal itself. Its time sums all of its runs on this crystal, with any search of magnetic orders. A method with structure_from starts from that ground state, whose runs its time leaves out, and so does one with relaxed_again_from, which then relaxes the crystal by its own method. Runs on elements and free atoms, which many crystals share, are mostly left out too. Machines differ, so like runs' times can differ severalfold. K-points are counted before symmetry."], "notes_on_several_methods": [{"methods": ["BLYP", "revPBE", "RPBE", "BEEF-vdW", "optB88-vdW", "rVV10", "vdW-DF-cx", "vdW-DF2", "vdW-DF3-opt2", "LAK", "MS2", "revTPSS", "r²SCAN", "r²SCAN+D3", "r²SCAN+D4", "r²SCAN+rVV10", "SCAN"], "note": "The ground state's runs didn't search the filling of the open d or f shell, so a state of lower energy, perhaps with a gap, may have been missed."}], "calculated": {"the local density approximation": [{"method": "LDA", "program": "our DFT code", "notes": ["Its PAW files were made for PBE, and in tests two programs' LDA formation energies typically differed by 0.01 eV per atom, and by 0.02 in oxides."], "values": {"formation energy": -2.477}, "volume_above_measured_percent": -5.2, "magnetic_order": "none", "vCPU_hours": 0.23, "longest_run": "Our DFT code, LDA relaxation (7 atoms, 400 k-points, spin-polarised, 6 steps): 48 s on 4 vCPUs (Intel Xeon)"}], "GGAs": [{"method": "BLYP", "program": "our DFT code", "values": {"formation energy": -2.22}, "volume_above_measured_percent": 5.9, "magnetic_order": "antiferromagnetic", "vCPU_hours": 3.6, "longest_run": "Our DFT code, BLYP relaxation (28 atoms, 96 k-points, spin-polarised, 8 steps): 3.3 min on 16 vCPUs (AMD EPYC)"}, {"method": "PBE", "program": "our DFT code", "values": {"formation energy": -2.088}, "volume_above_measured_percent": 1.9, "magnetic_order": "none", "vCPU_hours": 1.4, "longest_run": "Our DFT code, PBE single point (14 atoms, 64 k-points, spin-polarised, light settings): 74 s on 4 vCPUs (Intel Xeon)"}, {"method": "PBEsol", "program": "our DFT code", "values": {"formation energy": -2.194}, "volume_above_measured_percent": -2.3, "magnetic_order": "none", "vCPU_hours": 0.58, "longest_run": "Our DFT code, PBEsol relaxation (7 atoms, 400 k-points, spin-polarised, 7 steps): 2.1 min on 4 vCPUs (Intel Xeon)"}, {"method": "revPBE", "program": "our DFT code", "values": {"formation energy": -1.926}, "volume_above_measured_percent": 4.5, "magnetic_order": "antiferromagnetic", "vCPU_hours": 4.3, "longest_run": "Our DFT code, revPBE single point with band energies (28 atoms, 400 k-points, bands at 364 k-points, spin-polarised): 3.5 min on 16 vCPUs (AMD EPYC)", "notes_on_the_results": {"notes": ["Its formation energy is from fcc Sr (space group Fm-3m, ferromagnetic in revPBE, unlike the real metal), hcp Ru (space group P6_3/mmc) and O₂ molecules."]}}, {"method": "RPBE", "program": "our DFT code", "values": {"formation energy": -1.907}, "volume_above_measured_percent": 5.3, "magnetic_order": "antiferromagnetic", "vCPU_hours": 4.1, "longest_run": "Our DFT code, RPBE single point with band energies (28 atoms, 400 k-points, bands at 357 k-points, spin-polarised): 3.8 min on 16 vCPUs (AMD EPYC)", "notes_on_the_results": {"notes": ["Its formation energy is from fcc Sr (space group Fm-3m, ferromagnetic in RPBE, unlike the real metal), hcp Ru (space group P6_3/mmc) and O₂ molecules."]}}], "GGAs with dispersion forces": [{"method": "BEEF-vdW", "program": "VASP 6.6.1", "values": {"formation energy": -2.143}, "volume_above_measured_percent": 4.1, "magnetic_order": "antiferromagnetic"}, {"method": "optB86b-vdW", "program": "VASP 6.6.1", "values": {"formation energy": -2.318}, "volume_above_measured_percent": -0.2, "magnetic_order": "none, undecided"}, {"method": "optB88-vdW", "program": "VASP 6.6.1", "values": {"formation energy": -2.403}, "volume_above_measured_percent": 1.2, "magnetic_order": "antiferromagnetic, undecided"}, {"method": "PBE+D3", "program": "our DFT code", "values": {"formation energy": -2.18}, "volume_above_measured_percent": -0.2, "magnetic_order": "none", "vCPU_hours": 1.3, "longest_run": "Our DFT code, PBE+D3 single point (14 atoms, 486 k-points, spin-polarised): 3.4 min on 4 vCPUs (Intel Xeon)"}, {"method": "rev-vdW-DF2", "program": "VASP 6.6.1", "values": {"formation energy": -2.3}, "volume_above_measured_percent": -0.3, "magnetic_order": "none, undecided"}, {"method": "revPBE+D3", "program": "our DFT code", "values": {"formation energy": -2.094}, "volume_above_measured_percent": 0.1, "magnetic_order": "none", "vCPU_hours": 0.84, "longest_run": "Our DFT code, revPBE+D3 single point (14 atoms, 64 k-points, spin-polarised, light settings): 94 s on 4 vCPUs (Intel Xeon)"}, {"method": "rVV10", "program": "VASP 6.6.1", "values": {"formation energy": -2.327}, "volume_above_measured_percent": 3.5, "magnetic_order": "antiferromagnetic"}, {"method": "vdW-DF-cx", "program": "VASP 6.6.1", "values": {"formation energy": -2.264}, "volume_above_measured_percent": -1.3, "magnetic_order": "ferromagnetic"}, {"method": "vdW-DF2", "program": "VASP 6.6.1", "values": {"formation energy": -2.454}, "volume_above_measured_percent": 8.2, "magnetic_order": "antiferromagnetic"}, {"method": "vdW-DF3-opt2", "program": "VASP 6.6.1", "values": {"formation energy": -2.34}, "volume_above_measured_percent": -0.4, "magnetic_order": "antiferromagnetic, undecided"}], "meta-GGAs": [{"method": "LAK", "program": "VASP 6.6.1", "values": {"formation energy": -2.394}, "volume_above_measured_percent": 4.2, "magnetic_order": "ferromagnetic, undecided"}, {"method": "MS2", "program": "VASP 6.6.1", "notes": ["In our tests on magnetic metals, MS2's runs in VASP on one structure settled in states up to 0.17 eV per atom apart."], "values": {"formation energy": -2.204}, "volume_above_measured_percent": 0.7, "magnetic_order": "ferromagnetic, undecided"}, {"method": "revTPSS", "program": "VASP 6.6.1", "notes": ["In our tests this functional took one or more elements, which it isn't run on, to energies that seem too low by over 0.1 eV per atom. A compound could do the same."], "values": {"formation energy": -2.14}, "volume_above_measured_percent": 0.3, "magnetic_order": "antiferromagnetic"}, {"method": "r²SCAN", "program": "our DFT code", "values": {"formation energy": -2.354, "cohesive energy": 5.39}, "volume_above_measured_percent": 0.9, "magnetic_order": "ferromagnetic, undecided", "vCPU_hours": 1.9, "longest_run": "Our DFT code, r²SCAN relaxation (28 atoms, 120 k-points, spin-polarised, 6 steps): 87 s on 16 vCPUs (AMD EPYC)", "notes_on_the_results": {"notes": ["Its formation energy is from fcc Sr (space group Fm-3m, ferromagnetic in r²SCAN, unlike the real metal; the moments lower it by about 8 meV per atom), hcp Ru (space group P6_3/mmc) and O₂ molecules."]}}, {"method": "r²SCAN", "program": "VASP 6.6.1", "values": {"formation energy": -2.363, "cohesive energy": 5.38}, "volume_above_measured_percent": 1.0, "magnetic_order": "ferromagnetic, undecided", "notes_on_the_results": {"notes": ["Its formation energy is from fcc Sr (space group Fm-3m, ferromagnetic in r²SCAN, unlike the real metal; the moments lower it by about 8 meV per atom), hcp Ru (space group P6_3/mmc) and O₂ molecules."]}}, {"method": "r²SCAN+D3", "program": "our DFT code", "values": {"formation energy": -2.4}, "volume_above_measured_percent": 0.0, "magnetic_order": "ferromagnetic, undecided", "vCPU_hours": 2.7, "longest_run": "Our DFT code, r²SCAN+D3 relaxation (14 atoms, 540 k-points, spin-polarised, 5 steps): 2.0 min on 16 vCPUs (AMD EPYC)", "notes_on_the_results": {"notes": ["Its formation energy is from fcc Sr (space group Fm-3m, ferromagnetic in r²SCAN+D3, unlike the real metal; the moments lower it by about 8 meV per atom), hcp Ru (space group P6_3/mmc) and O₂ molecules."]}}, {"method": "r²SCAN+D4", "program": "our DFT code", "values": {"formation energy": -2.391}, "volume_above_measured_percent": 0.3, "magnetic_order": "ferromagnetic, undecided", "vCPU_hours": 3.3, "longest_run": "Our DFT code, r²SCAN+D4 relaxation (28 atoms, 120 k-points, spin-polarised, 6 steps): 3.3 min on 16 vCPUs (AMD EPYC)", "notes_on_the_results": {"notes": ["Its formation energy is from fcc Sr (space group Fm-3m, ferromagnetic in r²SCAN+D4, unlike the real metal; the moments lower it by about 8 meV per atom), hcp Ru (space group P6_3/mmc) and O₂ molecules."]}}, {"method": "r²SCAN+rVV10", "program": "our DFT code", "values": {"formation energy": -2.414, "cohesive energy": 5.55}, "volume_above_measured_percent": -0.2, "magnetic_order": "ferrimagnetic, undecided", "vCPU_hours": 12, "longest_run": "Our DFT code, r²SCAN+rVV10 relaxation (28 atoms, 120 k-points, spin-polarised, 12 steps): 9.3 min on 16 vCPUs (AMD EPYC)", "notes_on_the_results": {"notes": ["Its formation energy is from fcc Sr (space group Fm-3m, ferromagnetic in r²SCAN+rVV10, unlike the real metal; the moments lower it by about 8 meV per atom), hcp Ru (space group P6_3/mmc) and O₂ molecules."]}}, {"method": "SCAN", "program": "VASP 6.6.1", "values": {"formation energy": -2.38}, "volume_above_measured_percent": 0.2, "magnetic_order": "ferromagnetic", "notes_on_the_results": {"notes": ["Its formation energy is from fcc Sr (space group Fm-3m, ferromagnetic in SCAN, unlike the real metal), hcp Ru (space group P6_3/mmc) and O₂ molecules."]}}], "hybrid functionals": [{"method": "B3LYP", "program": "our DFT code", "values": {"formation energy": -2.344}, "volume_above_measured_percent": 3.5, "magnetic_order": "antiferromagnetic, undecided", "vCPU_hours": 32, "longest_run": "Our DFT code, B3LYP relaxation (14 atoms, 100 k-points, spin-polarised, 5 steps): 26 min on 16 vCPUs (Intel Xeon)"}, {"method": "HSE06", "program": "our DFT code", "values": {"formation energy": -2.178}, "volume_above_measured_percent": 0.2, "magnetic_order": "antiferromagnetic, undecided", "vCPU_hours": 22, "longest_run": "Our DFT code, HSE06 relaxation (14 atoms, 100 k-points, spin-polarised, 7 steps): 14 min on 16 vCPUs (AMD EPYC)", "notes_on_the_results": {"notes": ["Its formation energy is from fcc Sr (space group Fm-3m, ferromagnetic in the lowest state that our search found in HSE06, unlike the real metal; the moments lower it by about 5 meV per atom), hcp Ru (space group P6_3/mmc) and O₂ molecules."]}}, {"method": "HSE06+D3", "program": "our DFT code", "values": {"formation energy": -2.287}, "volume_above_measured_percent": -2.5, "magnetic_order": "antiferromagnetic, undecided", "vCPU_hours": 185, "longest_run": "Our DFT code, HSE06+D3 relaxation (28 atoms, 64 k-points, spin-polarised, 9 steps): 3.4 h on 32 vCPUs (AMD EPYC)", "notes_on_the_results": {"notes": ["Its formation energy is from fcc Sr (space group Fm-3m, ferromagnetic in the lowest state that our search found in HSE06+D3, unlike the real metal; the moments lower it by about 5 meV per atom), hcp Ru (space group P6_3/mmc) and O₂ molecules."]}}, {"method": "HSEsol", "program": "our DFT code", "values": {"formation energy": -2.271}, "volume_above_measured_percent": -2.6, "magnetic_order": "antiferromagnetic, undecided", "vCPU_hours": 26, "longest_run": "Our DFT code, HSEsol single point (14 atoms, 100 k-points, spin-polarised): 15 min on 16 vCPUs (AMD EPYC)", "notes_on_the_results": {"notes": ["Its formation energy is from fcc Sr (space group Fm-3m, ferromagnetic in the lowest state that our search found in HSEsol, unlike the real metal), hcp Ru (space group P6_3/mmc) and O₂ molecules."]}}, {"method": "PBE0", "program": "our DFT code", "values": {"formation energy": -2.208}, "volume_above_measured_percent": 0.2, "magnetic_order": "antiferromagnetic", "vCPU_hours": 24, "longest_run": "Our DFT code, PBE0 relaxation (14 atoms, 100 k-points, spin-polarised, 6 steps): 13 min on 16 vCPUs (AMD EPYC)"}, {"method": "r²SCAN0", "program": "our DFT code", "values": {"formation energy": -2.4}, "volume_above_measured_percent": -0.6, "magnetic_order": "antiferromagnetic", "vCPU_hours": 28, "longest_run": "Our DFT code, r²SCAN0 relaxation (14 atoms, 100 k-points, spin-polarised, 7 steps): 24 min on 16 vCPUs (AMD EPYC)", "notes_on_the_results": {"notes": ["Its formation energy is from fcc Sr (space group Fm-3m, ferromagnetic in the lowest state that our search found in r²SCAN0, unlike the real metal), hcp Ru (space group P6_3/mmc) and O₂ molecules."]}}, {"method": "r²SCANh", "program": "our DFT code", "values": {"formation energy": -2.358}, "volume_above_measured_percent": 0.3, "magnetic_order": "antiferromagnetic, undecided", "vCPU_hours": 29, "longest_run": "Our DFT code, r²SCANh relaxation (14 atoms, 100 k-points, spin-polarised, 8 steps): 29 min on 16 vCPUs (AMD EPYC)", "notes_on_the_results": {"notes": ["Its formation energy is from fcc Sr (space group Fm-3m, ferromagnetic in the lowest state that our search found in r²SCANh, unlike the real metal; the moments lower it by about 15 meV per atom), hcp Ru (space group P6_3/mmc) and O₂ molecules."]}}]}, "without_a_value": [{"methods": ["AM05 in VASP"], "why": "It ran, and gave no value of this that we count. Its report says: Elemental O couldn't be calculated in AM05, so there is no formation energy."}, {"methods": ["OFR2 in VASP"], "why": "Our set-up doesn't run it."}]}